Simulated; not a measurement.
{"formula": "SrRhPtGa2", "space_group": "P4/nmm", "property": "relaxed structure and formation energy", "method": {"name": "r²SCAN", "program": "our DFT code", "known_error": "On alloys and other crystals with few anions or none in our tests, it missed measured formation enthalpies by 0.05 eV per atom and volumes by 1.5% on average. Its competing phases and elements may have used any of our builds. Put on one zero, their energies agreed within 0.13 meV per atom in nine of ten, but about one magnetic run in fifty ended in another state."}, "notes": ["A learned potential took the relaxation's first steps, and DFT finished it. No distortion of lower symmetry was looked for, except any that an order of spins or orbitals brings, so the crystal may be unstable against one.", "The values with spin–orbit coupling rest on a further run, with no atom moved. All the others leave it out. In our tests on six compounds, our DFT code and VASP differed by 0.01 eV per atom on average in the coupling's effect on the formation energy.", "The hull is built from a list of measured and predicted phases of these elements, in the same method. Most of those were relaxed by a learned potential and then loosely by DFT, which in a few left the potential's cell as it was.", "In our tests the cohesive energies of 22 transition metals missed by 0.4 eV per atom on average, and a compound carries its elements' errors in proportion.", "The states at the Fermi level are averaged over about 0.1 eV.", "A label such as Ga1 counts that element's sites, in the structure's order.", "The formation energy is relative to fcc Sr (ferromagnetic in r²SCAN, unlike the real metal; the moments lower that metal by about 8 meV per Sr atom), fcc Rh, fcc Pt and α-Ga.", "Our list of phases has no other structure of this formula, so none was compared."], "values": {"formation_energy_eV_per_atom": -0.872, "energy_above_hull_meV_per_atom": 0, "cohesive_energy_eV_per_atom": 4.59, "band_gap_eV": 0.0, "states_at_fermi_level_per_eV_per_atom": 0.39, "unenhanced_sommerfeld_coefficient_mJ_per_K2_per_mol_of_atoms": 0.93, "density_g_per_cm3": 9.01, "volume_Å3_per_atom": 19.36, "magnetic_order": "none", "formation_energy_with_spin_orbit_eV_per_atom": -0.858, "band_gap_with_spin_orbit_eV": 0.0, "states_at_fermi_level_with_spin_orbit_per_eV_per_atom": 0.37, "dimensions_of_bonding": 3, "is_polar": false, "nearest_neighbours_Å": {"Rh–Ga": 2.48, "Pt–Ga": 2.55, "Sr–Rh": 3.26}, "neighbours": {"Sr": "4 Rh at 3.26 Å, 9 Ga (4 at 3.33, 4 at 3.43 and 1 at 3.60 Å) and 4 Pt at 3.37 Å", "Rh": "4 Ga at 2.48 Å, 4 Rh at 3.09 Å and 4 Sr at 3.26 Å", "Pt": "5 Ga (4 at 2.55 and 1 at 2.58 Å) and 4 Sr at 3.37 Å", "Ga1": "4 Pt at 2.55 Å, 4 Ga at 3.09 Å and 4 Sr at 3.43 Å", "Ga2": "4 Rh at 2.48 Å, 1 Pt at 2.58 Å and 5 Sr (4 at 3.33 and 1 at 3.60 Å)"}, "lowest_mixture_of_other_formulas": [{"formula": "Sr2RhPt3Ga4", "space_group": "P-4m2", "share_of_atoms": 0.667, "formation_energy_eV_per_atom": -0.918, "structure_is_from": "Alexandria"}, {"formula": "SrRh2Ga2", "space_group": "Fddd", "share_of_atoms": 0.333, "formation_energy_eV_per_atom": -0.768, "structure_is_from": "the Materials Project"}], "energy_above_that_mixture_meV_per_atom": -4}, "structure": {"origin_choice": 2, "cell": {"a": 4.374, "c": 10.12}, "sites": [["Sr", "2c", 0.25, 0.25, 0.2394], ["Rh", "2a", 0.75, 0.25, 0], ["Pt", "2c", 0.25, 0.25, 0.629], ["Ga", "2b", 0.75, 0.25, 0.5], ["Ga", "2c", 0.25, 0.25, 0.8836]], "relaxed_in": "r²SCAN", "before_relaxation": {"source": "a calculated one from the Open Quantum Materials Database", "space_group": "P4/nmm", "origin_choice": 2, "cell": {"a": 4.412, "c": 10.206}, "sites": [["Sr", "2c", 0.25, 0.25, 0.2391], ["Rh", "2a", 0.75, 0.25, 0], ["Pt", "2c", 0.25, 0.25, 0.6301], ["Ga", "2b", 0.75, 0.25, 0.5], ["Ga", "2c", 0.25, 0.25, 0.8832]]}}, "notes_on_the_results": {"notes": ["No lower state came from starting with parallel or opposed spins."]}, "run_times": {"relaxation_and_ground_state": ["The learned potential PET-MAD, first guess at the structure, which DFT may not use (10 atoms): 10 s on 4 vCPUs (AMD EPYC).", "Our DFT code, r²SCAN single point, 9 runs (10 atoms): from 9 s (192 k-points, light settings) to 22 s (192 k-points, spin-polarised, light settings) on 4 vCPUs (AMD EPYC), summing to 2.2 min.", "Our DFT code, r²SCAN single point, 3 runs (20 atoms, spin-polarised, light settings): from 14 s (98 k-points) to 19 s (96 k-points) on 16 vCPUs (AMD EPYC), summing to 49 s.", "Our DFT code, r²SCAN relaxation (10 atoms, 196 k-points, 5 steps): 17 s on 4 vCPUs (AMD EPYC).", "Our DFT code, r²SCAN single point with band energies (10 atoms, 256 k-points, bands at 126 k-points): 11 s on 16 vCPUs (AMD EPYC).", "Our DFT code, r²SCAN single point with density of states (10 atoms, 147 k-points, 1,176-point k-mesh for the density of states): 10 s on 16 vCPUs (AMD EPYC).", "Our DFT code, r²SCAN+SOC single point with density of states (10 atoms, 147 k-points, 1,176-point k-mesh for the density of states): 33 s on 16 vCPUs (AMD EPYC).", "Together these used 38 vCPU-minutes."]}}